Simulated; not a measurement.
{"formula": "Tl2MoO4", "space_group": "P-3m1", "property": "refractive index and optical absorption", "method": {"name": "r²SCAN by independent particles, moved to HSE06's gap, without excitons, local fields, phonons or spin–orbit coupling", "program": "dft", "known_error": "In our tests on 54 crystals with direct gaps over 1.2 eV, it missed the refractive index measured below the gap by 3% on average, while Abbe numbers were about a quarter too high, and absorption near the edge was often only half the measured."}, "notes": ["If p, d or f levels of Tl form a band edge, spin–orbit coupling mixes them, which can shrink the spread between polarisations.", "The onsets share the error of HSE06's gap. In our tests on 35 oxides of early transition metals to which it gave over 4 eV, HSE06's gap was always wider than the measured one, mostly an edge of absorption, by 1.0 eV on average.", "Coordinates of k are in the reciprocal axes of the conventional cell.", "The remaining notes are on the crystal's structure and ground state.", "A real form can lie above another if it is made at high pressure or temperature. DFT can also misrank two forms, as r²SCAN puts rutile above anatase, and hcp Co above bcc.", "In a wide-gap oxide of Ti, V, Nb, Ta, Mo or W, the gap in r²SCAN is typically 0 to 15% below the measured edge of absorption, by our tests.", "With spin–orbit coupling a gap in r²SCAN is usually too narrow, so it needn't be nearer the real one than the gap without."], "caution": "Some of these results are doubtful; see the notes after them.", "structure": {"cell": {"a": 6.191, "c": 8.336}, "sites": [["Tl", "1a", 0, 0, 0], ["Tl", "1b", 0, 0, 0.5], ["Tl", "2d", "1/3", "2/3", 0.1821], ["Mo", "2d", "1/3", "2/3", 0.6832], ["O", "2d", "1/3", "2/3", 0.4702], ["O", "6i", 0.1786, 0.8214, 0.7566]], "relaxed_in": "r²SCAN", "starting_structure": "a calculated one from the Materials Project"}, "values": {"refractive_index_at_long_wavelengths": 2.13, "electronic_permittivity": 4.53, "refractive_index_at_589_nm": 2.21, "refractive_index_at_589_nm_by_polarisation": {"across c": 2.21, "along c": 2.2}, "birefringence_at_long_wavelengths": 0.001, "birefringence_at_589_nm": 0.013, "abbe_number": 20, "onset_of_direct_absorption_at_1_per_μm_eV": 4.25, "onset_above_band_gap_eV": 0.18, "onset_of_direct_absorption_at_10_per_μm_eV": 4.25, "direct_absorption_at_589_nm_per_μm": 0, "efficiency_of_an_ideal_solar_cell_0.5_μm_thick_by_direct_absorption_percent": 0.0}, "ground_state": {"method": "r²SCAN", "program": "dft", "energy_above_hull_meV_per_atom": 9, "magnetic_order": "none"}, "notes_on_the_results": {"notes": ["Every transition is moved up by 0.64 eV, which makes the least direct gap 4.25 eV, as in HSE06. The band gap in HSE06 is 4.07 eV, and without phonons nothing is absorbed between the two.", "The transition across r²SCAN's least direct gap, at a point near k = (0.5, 0, 0.33), is allowed: its Kane energy 2|p|²/m is 1.49 eV, as a mean over polarisations (2.2 across c and 0.00 along c).", "Some polarisation reaches 1 per μm at 4.25 eV, and at 4.36 eV all of them do, a spread of 0.11 eV. By axis, it is first reached at 4.25 eV across c and 4.36 eV along c.", "Up to 11 eV, the mean ε₂, smoothed by 0.1 eV, has peaks of 3.1 at 4.6 eV, 7.1 at 6.0 eV, 5.8 at 7.3 eV and 7.8 at 8.2 eV.", "Spin–orbit coupling, which is left out, narrows the least direct gap by 0.17 eV, and may move the onsets by as much.", "The remaining notes are on the crystal's structure and ground state.", "The crystal lies 9 meV per atom above another structure of this formula, a measured one (COD 2103606) in space group C2."]}, "run_times": {"this_property": ["HSE06 single point with band energies (14 atoms, 18 k-points, bands at 3 k-points): 13 s on 16 vCPUs (AMD EPYC).", "r²SCAN single point with independent-particle optics (14 atoms, 72 k-points, 128 bands, k·p interpolation between the k-points): 52 s on 4 vCPUs (AMD EPYC).", "r²SCAN single point with independent-particle optics (14 atoms, 72 k-points, 1 k-point for the optics, 39 empty bands): 12 s on 4 vCPUs (AMD EPYC).", "Together these used 7.7 vCPU-minutes."]}}